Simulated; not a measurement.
{"material": "amorphous Nb₀.₉Si₀.₁O₂.₄₅ on monolayer MoSe₂", "family": "amorphous insulators on monolayer channels", "design": {"channel": "MoSe2", "host": "Nb", "guest": "Si", "share": 0.1, "nitrogen": 0}, "what": "one periodic stack of amorphous Nb₀.₉Si₀.₁O₂.₄₅ and monolayer MoSe₂, with two interfaces", "formula": "Mo12Nb30H8O85Se24Si3", "method": "A stack is periodic, with one perfect trigonal prismatic sheet of 12 formula units between the two faces of a film of the insulator. The film was melted and quenched alone by the learned potential PET-MAD, with every mass set to 25 u, and four hydrogens on each face, which extra anions balance (two H₂O in an oxide). Restraints kept it within 21 Å, the anions apart, and each hydrogen on an anion near its face. That potential, with D3's dispersion, laid the sheet on the film and set the stack's height. Then r²SCAN+rVV10 relaxed its atoms for up to about eight steps at Γ, and r²SCAN at one other k-point lined up the sheet and the film's middle by the potentials at their atoms. The insulator's edges are medians over 6 cells of the glass alone, which PET-MAD quenched and r²SCAN relaxed. They are from PBE0 with 1/ε∞ of exact exchange, in one snapshot of PET-MAD's zero-point and 300 K vibrations. The sheet is cut from the 2H crystal, as r²SCAN+rVV10 relaxes that. Its edges are the free sheet's in HSE06, each moved as spin–orbit coupling moves r²SCAN's. The code is our DFT code, but for the crystal, the spin–orbit shifts and the glass's ε∞, which are VASP's.", "check_against_measurements": {"summary": "This method failed its check, against 20 barriers for holes by photoemission on MoS₂ and WS₂ of one or more layers. A change of insulator was 1.31 eV off (root mean square), where 0.5 was allowed and predicting no change gives 1.28. The values were 1.0 eV off, and the worst, one each of TiO₂ and ZnO, 2.5 eV. Three changes of channel on silica were 0.95 eV off, against 0.57. Six conduction edges by internal photoemission were from 0.4 eV too low to 1.4 eV too high. These figures are from before hydrogen was tethered to the anions in the melt. The channel's gap, which the barrier for electrons subtracts, is unchecked, as are the density, the permittivity and the bonds.", "properties": {}}, "caveats": ["The barriers rest on the dipoles of the film's faces, which the potential and the assumed amount of hydrogen set, and the standard errors leave that out. The potential feels no long-range field, and nothing keeps a film unpolarised. So a stack's barriers are for the film's middle, between faces whose own can differ by 2 eV. An insulator that is grown on a sheet may meet it quite differently, and its screening of the sheet's gap isn't included.", "A stack has a gap if r²SCAN gives it over 0.3 eV at its one k-point. The others are averaged in, and the mean is unsound if they are the majority.", "By our own rule, a cell is partly crystallised if its cations' strongest Bragg peak is over half a perfect crystal's. Glassy ones have 0.15 to 0.4 of it, and some lie between.", "The hybrid's gaps of these glasses can miss those of real films by about 2 eV either way. Silica's is 9.9 eV against a measured 8.9 (Afanas'ev and Stesmans, 2000).", "The quick quench leaves defects in some films, such as molecules of water, or silicon with under four anions."], "this_stack": {"electron_barrier_ev": 0.572, "hole_barrier_ev": 2.849, "r2scan_gap_at_one_k_point_ev": 1.795}, "mean_of_all_stacks": {"electron_barrier_ev": -0.085, "hole_barrier_ev": 3.506, "percent_with_a_gap": 100.0}, "partly_crystallised": false, "strongest_bragg_peak_of_the_cations": 0.326, "closest_pair_across_without_hydrogen": {"atoms": "Se–O", "angstrom": 3.19}, "hydrogens_on_no_anion": 0, "oxygens_with_two_or_more_hydrogens": 2, "silicons_with_under_four_anions": 0, "quench_ps": 14.4, "structure_from_learned_potential": {"lattice_angstrom": [[11.46, 0.0, 0.0], [-5.73, 9.924, 0.0], [0.0, 0.0, 27.542]], "sites_fractional": [["Mo", 0.1572, 0.6654, 0.0634], ["Se", 0.8232, 0.3316, 0.004], ["Se", 0.8236, 0.3343, 0.1221], ["Mo", 0.3239, 0.9988, 0.0635], ["Se", 0.9913, 0.6669, 0.0031], ["Se", 0.9902, 0.6658, 0.1233], ["Mo", 0.1573, 0.1658, 0.0634], ["Se", 0.8238, 0.8323, 0.0032], ["Se", 0.8235, 0.8326, 0.1232], ["Mo", 0.3236, 0.4985, 0.0635], ["Se", 0.9908, 0.166, 0.0032], ["Se", 0.9902, 0.1656, 0.1231], ["Mo", 0.4894, 0.831, 0.0629], ["Se", 0.1576, 0.4989, 0.0033], ["Se", 0.157, 0.499, 0.1237], ["Mo", 0.4903, 0.332, 0.0634], ["Se", 0.1576, 0.9995, 0.0035], ["Se", 0.1572, 0.9991, 0.1234], ["Mo", 0.6569, 0.6654, 0.0633], ["Se", 0.3238, 0.3321, 0.0033], ["Se", 0.3237, 0.3321, 0.1236], ["Mo", 0.8235, 0.9989, 0.063], ["Se", 0.4902, 0.6646, 0.0033], ["Se", 0.49, 0.6652, 0.1233], ["Mo", 0.6556, 0.1646, 0.0632], ["Se", 0.3234, 0.8321, 0.0032], ["Se", 0.3236, 0.8316, 0.1234], ["Mo", 0.8237, 0.5007, 0.0629], ["Se", 0.4899, 0.1652, 0.0031], ["Se", 0.4907, 0.1656, 0.1237], ["Mo", 0.9906, 0.8328, 0.0633], ["Se", 0.6563, 0.4987, 0.003], ["Se", 0.6571, 0.4991, 0.1235], ["Mo", 0.9914, 0.3327, 0.0634], ["Se", 0.6566, 0.9985, 0.003], ["Se", 0.6552, 0.9973, 0.1225], ["Nb", 0.1547, 0.5082, 0.7104], ["Nb", 0.5841, 0.7573, 0.7024], ["O", 0.5723, 0.6351, 0.4055], ["O", 0.7136, 0.3283, 0.2717], ["Nb", 0.6506, 0.0391, 0.5485], ["O", 0.7376, 0.3776, 0.6627], ["O", 0.5102, 0.6202, 0.748], ["O", 0.3931, 0.3236, 0.5121], ["Nb", 0.3624, 0.1958, 0.5661], ["O", 0.9666, 0.3625, 0.7309], ["O", 0.7338, 0.0285, 0.4045], ["O", 0.0874, 0.5565, 0.5012], ["O", 0.9729, 0.1377, 0.7063], ["O", 0.6487, 0.5412, 0.4846], ["O", 0.7766, 0.9942, 0.5588], ["O", 0.5234, 0.8736, 0.7163], ["O", 0.9239, 0.4314, 0.5808], ["Nb", 0.443, 0.4599, 0.4684], ["Nb", 0.9371, 0.3562, 0.5173], ["O", 0.6851, 0.3045, 0.8786], ["O", 0.0205, 0.1101, 0.6183], ["O", 0.007, 0.2597, 0.5445], ["O", 0.7805, 0.1851, 0.2131], ["O", 0.5131, 0.9155, 0.5934], ["O", 0.4109, 0.9519, 0.3334], ["Nb", 0.0233, 0.77, 0.3826], ["O", 0.5417, 0.3023, 0.5832], ["O", 0.712, 0.1083, 0.7396], ["O", 0.9952, 0.8335, 0.762], ["O", 0.0779, 0.7509, 0.4436], ["O", 0.3156, 0.4231, 0.4033], ["O", 0.3903, 0.2039, 0.3398], ["O", 0.6357, 0.466, 0.3314], ["Nb", 0.4354, 0.3752, 0.3073], ["Nb", 0.364, 0.0506, 0.372], ["O", 0.778, 0.8478, 0.7074], ["Nb", 0.1591, 0.3447, 0.3641], ["O", 0.542, 0.7202, 0.6387], ["O", 0.7908, 0.5705, 0.7293], ["O", 0.3112, 0.6383, 0.5663], ["O", 0.787, 0.1728, 0.4942], ["Nb", 0.3142, 0.6216, 0.4932], ["O", 0.0319, 0.1796, 0.3904], ["O", 0.2318, 0.6776, 0.2603], ["Nb", 0.8924, 0.1447, 0.4405], ["O", 0.105, 0.7805, 0.5525], ["O", 0.4833, 0.6316, 0.4982], ["O", 0.2529, 0.4443, 0.4858], ["O", 0.9512, 0.469, 0.9003], ["O", 0.7619, 0.3852, 0.513], ["Nb", 0.611, 0.0219, 0.3568], ["O", 0.31, 0.9359, 0.7188], ["Nb", 0.4997, 0.0281, 0.7411], ["O", 0.3371, 0.3992, 0.8267], ["Nb", 0.9551, 0.654, 0.7567], ["Nb", 0.7417, 0.3812, 0.5962], ["O", 0.565, 0.1362, 0.3874], ["Si", 0.3772, 0.9557, 0.4903], ["O", 0.082, 0.6347, 0.7211], ["O", 0.7801, 0.5691, 0.5924], ["Nb", 0.1129, 0.5677, 0.3001], ["O", 0.9093, 0.8709, 0.5621], ["O", 0.4618, 0.3544, 0.2473], ["O", 0.303, 0.0598, 0.6235], ["O", 0.0085, 0.3542, 0.3279], ["O", 0.9927, 0.2034, 0.2507], ["Si", 0.775, 0.5155, 0.4855], ["O", 0.2696, 0.7921, 0.4959], ["O", 0.2344, 0.5505, 0.3469], ["Nb", 0.3994, 0.4253, 0.761], ["O", 0.162, 0.1082, 0.5414], ["O", 0.5253, 0.1901, 0.7131], ["O", 0.8023, 0.5084, 0.4266], ["Nb", 0.4362, 0.6507, 0.3694], ["Nb", 0.6251, 0.3814, 0.7175], ["O", 0.9122, 0.6439, 0.5082], ["Nb", 0.3825, 0.7466, 0.6182], ["O", 0.5283, 0.3835, 0.7795], ["O", 0.3114, 0.6406, 0.6783], ["Nb", 0.9899, 0.07, 0.5523], ["O", 0.2667, 0.2843, 0.7244], ["O", 0.2932, 0.2756, 0.6163], ["O", 0.9853, 0.3368, 0.4482], ["O", 0.941, 0.0496, 0.4797], ["O", 0.9174, 0.0381, 0.7869], ["Nb", 0.8258, 0.3764, 0.8316], ["O", 0.5216, 0.4387, 0.6912], ["O", 0.8474, 0.7309, 0.3795], ["Nb", 0.9512, 0.965, 0.7331], ["Nb", 0.1613, 0.2258, 0.6627], ["O", 0.5375, 0.8247, 0.3474], ["O", 0.1598, 0.9408, 0.3644], ["Nb", 0.8857, 0.19, 0.7562], ["O", 0.229, 0.3014, 0.3118], ["O", 0.3427, 0.0033, 0.4394], ["O", 0.4875, 0.0349, 0.8028], ["O", 0.7369, 0.1246, 0.3112], ["O", 0.9748, 0.4565, 0.2524], ["O", 0.6984, 0.192, 0.5845], ["O", 0.7328, 0.3447, 0.7776], ["O", 0.1401, 0.3775, 0.6628], ["O", 0.3745, 0.0566, 0.5313], ["O", 0.117, 0.0303, 0.6941], ["O", 0.5135, 0.3881, 0.4172], ["Nb", 0.6713, 0.5384, 0.3935], ["O", 0.0374, 0.6565, 0.3368], ["Nb", 0.8801, 0.2722, 0.2708], ["O", 0.8962, 0.2618, 0.8233], ["Si", 0.0898, 0.7028, 0.5002], ["O", 0.0164, 0.793, 0.6443], ["Nb", 0.938, 0.7365, 0.5817], ["Nb", 0.2075, 0.9209, 0.6633], ["O", 0.3561, 0.6809, 0.4265], ["O", 0.4547, 0.5512, 0.3159], ["O", 0.2381, 0.4903, 0.7614], ["O", 0.5232, 0.9661, 0.4936], ["O", 0.2585, 0.8052, 0.6321], ["O", 0.9393, 0.5726, 0.8176], ["H", 0.6327, 0.2819, 0.2525], ["H", 0.807, 0.129, 0.1959], ["H", 0.0763, 0.2259, 0.2674], ["H", 0.7002, 0.3876, 0.2939], ["H", 0.9917, 0.5651, 0.9045], ["H", 0.9107, 0.427, 0.9313], ["H", 0.5945, 0.2451, 0.8671], ["H", 0.2617, 0.4122, 0.8327]]}, "structure_after_r2scan": {"lattice_angstrom": [[11.46, 0.0, 0.0], [-5.73, 9.924, 0.0], [0.0, 0.0, 27.542]], "sites_fractional": [["Mo", 0.2262, 0.6734, 0.0569], ["Se", 0.8932, 0.339, 0.997], ["Se", 0.8935, 0.3419, 0.1164], ["Mo", 0.3926, 0.0065, 0.0569], ["Se", 0.0603, 0.6741, 0.9964], ["Se", 0.059, 0.6732, 0.1171], ["Mo", 0.2264, 0.1735, 0.057], ["Se", 0.8925, 0.84, 0.9965], ["Se", 0.8929, 0.8404, 0.1171], ["Mo", 0.3933, 0.5065, 0.0571], ["Se", 0.0602, 0.1735, 0.9964], ["Se", 0.0594, 0.173, 0.1173], ["Mo", 0.5587, 0.839, 0.0568], ["Se", 0.2269, 0.5067, 0.9968], ["Se", 0.2266, 0.5069, 0.1174], ["Mo", 0.5595, 0.34, 0.0569], ["Se", 0.2264, 0.0072, 0.9965], ["Se", 0.226, 0.0065, 0.1173], ["Mo", 0.7259, 0.6733, 0.0569], ["Se", 0.3931, 0.34, 0.9966], ["Se", 0.3931, 0.3399, 0.1175], ["Mo", 0.8932, 0.0069, 0.0566], ["Se", 0.5592, 0.6728, 0.9965], ["Se", 0.5593, 0.6729, 0.1175], ["Mo", 0.7254, 0.1731, 0.0566], ["Se", 0.3926, 0.8398, 0.9965], ["Se", 0.3925, 0.8398, 0.1173], ["Mo", 0.8927, 0.5075, 0.0563], ["Se", 0.5588, 0.1729, 0.9964], ["Se", 0.5591, 0.1732, 0.1171], ["Mo", 0.0595, 0.8403, 0.0567], ["Se", 0.7253, 0.507, 0.9963], ["Se", 0.7266, 0.5067, 0.1172], ["Mo", 0.0603, 0.34, 0.0569], ["Se", 0.7255, 0.006, 0.9964], ["Se", 0.7259, 0.0058, 0.1164], ["Nb", 0.139, 0.5062, 0.7124], ["Nb", 0.5683, 0.7542, 0.7034], ["O", 0.5489, 0.6325, 0.407], ["O", 0.6538, 0.2938, 0.2797], ["Nb", 0.6346, 0.0385, 0.5524], ["O", 0.7148, 0.3724, 0.6665], ["O", 0.494, 0.6202, 0.7501], ["O", 0.3787, 0.3209, 0.5148], ["Nb", 0.3401, 0.189, 0.5679], ["O", 0.9543, 0.3623, 0.7382], ["O", 0.7155, 0.0305, 0.4061], ["O", 0.067, 0.5498, 0.5059], ["O", 0.9563, 0.1368, 0.7091], ["O", 0.6343, 0.5477, 0.4833], ["O", 0.755, 0.9854, 0.56], ["O", 0.5037, 0.8691, 0.7141], ["O", 0.9044, 0.4507, 0.5834], ["Nb", 0.4164, 0.4506, 0.4689], ["Nb", 0.8997, 0.3448, 0.5246], ["O", 0.6898, 0.3408, 0.8832], ["O", 0.001, 0.1088, 0.62], ["O", 0.9772, 0.2546, 0.5496], ["O", 0.7362, 0.1863, 0.2122], ["O", 0.5038, 0.923, 0.6012], ["O", 0.3932, 0.9571, 0.3334], ["Nb", 0.0079, 0.7721, 0.3872], ["O", 0.52, 0.2852, 0.5873], ["O", 0.6929, 0.105, 0.74], ["O", 0.9808, 0.8339, 0.7626], ["O", 0.0568, 0.7478, 0.4486], ["O", 0.2985, 0.4207, 0.4024], ["O", 0.3741, 0.2081, 0.3431], ["O", 0.6156, 0.4705, 0.3359], ["Nb", 0.4177, 0.3787, 0.3095], ["Nb", 0.3481, 0.0533, 0.3738], ["O", 0.7624, 0.8459, 0.7092], ["Nb", 0.1419, 0.3451, 0.3618], ["O", 0.526, 0.7132, 0.6401], ["O", 0.7709, 0.5682, 0.7309], ["O", 0.301, 0.6391, 0.5681], ["O", 0.756, 0.1619, 0.4961], ["Nb", 0.2837, 0.6075, 0.4956], ["O", 0.0109, 0.1926, 0.3933], ["O", 0.1923, 0.6368, 0.258], ["Nb", 0.8701, 0.1484, 0.4436], ["O", 0.0833, 0.7746, 0.5564], ["O", 0.4556, 0.6187, 0.4992], ["O", 0.2257, 0.4301, 0.486], ["O", 0.9842, 0.4749, 0.8896], ["O", 0.7286, 0.379, 0.5162], ["Nb", 0.593, 0.0226, 0.3578], ["O", 0.2893, 0.9313, 0.7193], ["Nb", 0.4811, 0.0218, 0.7414], ["O", 0.3222, 0.3985, 0.8296], ["Nb", 0.939, 0.6543, 0.7557], ["Nb", 0.7185, 0.3834, 0.6], ["O", 0.5506, 0.1384, 0.3888], ["Si", 0.3574, 0.9473, 0.4928], ["O", 0.0647, 0.6318, 0.7202], ["O", 0.7472, 0.566, 0.5955], ["Nb", 0.0765, 0.5531, 0.3025], ["O", 0.8951, 0.8676, 0.5653], ["O", 0.4511, 0.3598, 0.2504], ["O", 0.2777, 0.0504, 0.6237], ["O", 0.9952, 0.3498, 0.3208], ["O", 0.9609, 0.2161, 0.2396], ["Si", 0.7536, 0.5121, 0.4876], ["O", 0.2482, 0.785, 0.4999], ["O", 0.2063, 0.5454, 0.3508], ["Nb", 0.3808, 0.4253, 0.7631], ["O", 0.1423, 0.1083, 0.5431], ["O", 0.5039, 0.1878, 0.7174], ["O", 0.7845, 0.5042, 0.4293], ["Nb", 0.4104, 0.6464, 0.3723], ["Nb", 0.6032, 0.3783, 0.7218], ["O", 0.8904, 0.6361, 0.5127], ["Nb", 0.3693, 0.747, 0.6205], ["O", 0.5091, 0.3826, 0.7833], ["O", 0.2953, 0.636, 0.6791], ["Nb", 0.9677, 0.0632, 0.5547], ["O", 0.2469, 0.2808, 0.7274], ["O", 0.2741, 0.2695, 0.6186], ["O", 0.9503, 0.337, 0.4551], ["O", 0.9255, 0.0571, 0.4825], ["O", 0.8983, 0.0353, 0.789], ["Nb", 0.8149, 0.3792, 0.8327], ["O", 0.4983, 0.4338, 0.6947], ["O", 0.8306, 0.7305, 0.3842], ["Nb", 0.9346, 0.9643, 0.7349], ["Nb", 0.1426, 0.2217, 0.6656], ["O", 0.5108, 0.8233, 0.3525], ["O", 0.1435, 0.9449, 0.3704], ["Nb", 0.8649, 0.1851, 0.7598], ["O", 0.2109, 0.2969, 0.3106], ["O", 0.3315, 0.9918, 0.4401], ["O", 0.4653, 0.0172, 0.8029], ["O", 0.7239, 0.1203, 0.3122], ["O", 0.9141, 0.4556, 0.2615], ["O", 0.7116, 0.2073, 0.5828], ["O", 0.7128, 0.3422, 0.7807], ["O", 0.1194, 0.3727, 0.6655], ["O", 0.3491, 0.0498, 0.5318], ["O", 0.098, 0.0278, 0.6943], ["O", 0.4938, 0.3843, 0.4204], ["Nb", 0.6551, 0.5418, 0.3979], ["O", 0.0284, 0.6643, 0.3418], ["Nb", 0.8418, 0.2685, 0.2681], ["O", 0.8635, 0.246, 0.8271], ["Si", 0.0693, 0.6957, 0.5044], ["O", 0.9931, 0.7815, 0.6479], ["Nb", 0.9144, 0.7265, 0.5847], ["Nb", 0.1853, 0.912, 0.6643], ["O", 0.3287, 0.6722, 0.4303], ["O", 0.4297, 0.5526, 0.3174], ["O", 0.2268, 0.4917, 0.7628], ["O", 0.5022, 0.9563, 0.5001], ["O", 0.2401, 0.7991, 0.6331], ["O", 0.9258, 0.574, 0.8157], ["H", 0.5982, 0.284, 0.2518], ["H", 0.753, 0.128, 0.1913], ["H", 0.0451, 0.2386, 0.2553], ["H", 0.6613, 0.3708, 0.2977], ["H", 0.0193, 0.5698, 0.8962], ["H", 0.9687, 0.4291, 0.9211], ["H", 0.5942, 0.3021, 0.8769], ["H", 0.2453, 0.4086, 0.8366]]}, "definitions": "The barrier for holes is the channel's valence edge less the insulator's, and that for electrons is the insulator's conduction edge less the channel's. By our own rule, the glass's valence edge passes over one filled level for every 20 anions, which in oxides usually puts it 0.2 to 0.7 eV under the highest, and with nitrogen can put it further. Its conduction edge passes over up to as many empty levels that are spread over fewer than ten atoms.", "run_times": ["r²SCAN and HSE06 on the channel in our DFT code, 2 runs (3 to 12 atoms): 10 to 58 s each on 16 vCPUs (AMD EPYC).", "melt, quench and vibrations of the glass with PET-MAD, 6 runs (100 atoms): 766 to 1,734 s each on 4 vCPUs (AMD EPYC, Intel Xeon).", "r²SCAN relaxation of the glass in our DFT code, 6 runs (100 atoms): 225 to 1,044 s each on 16 vCPUs (AMD EPYC, Intel Xeon).", "levels of the glass in our DFT code, once with HSE06 and twice with dielectric-dependent PBE0, 6 runs (100 atoms): 267 to 774 s each on 16 vCPUs (AMD EPYC, Intel Xeon).", "melt and quench of the film with PET-MAD, 16 runs (126 atoms): 2,004 to 3,536 s each on 4 vCPUs (AMD EPYC).", "relaxation of the sheet on the film with PET-MAD and D3, 16 runs (162 atoms): 391 to 1,200 s each on 4 vCPUs (AMD EPYC).", "r²SCAN+rVV10 relaxation of the stack in our DFT code, 16 runs (162 atoms): 89 to 270 s each on 16 vCPUs (AMD EPYC, Intel Xeon)."]}